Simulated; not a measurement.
{"formula": "Cs2GdYTe4", "space_group": "P-3m1", "property": "electric field gradients and quadrupole couplings", "method": {"name": "r²SCAN+rVV10", "program": "dft", "known_error": "In our tests on 74 crystals, none a known magnet or with a U, 83 quadrupole couplings lay typically 10% from the measured ones, but small ones can be far off, and in four salts with nearly degenerate d orbitals Fe's Mössbauer splittings were mostly 1.6 to 3 times too large."}, "notes": ["The gradients are for atoms at rest. Vzz is the tensor's principal value of largest size. A coupling is the size of eQVzz/h, for the isotope's tabulated quadrupole moment Q (Stone, IAEA, INDC(NDS)-0833, 2021). A site's number counts its element's sites in the structure's order.", "Spin–orbit coupling is left out, which can move the gradients at and beside Gd and Te. In our tests it moved some heavy elements' by next to nothing, and Bi's in Bi₂Se₃ by over half.", "The gradient at Gd is less sure than the known error says: in our tests on three metals, Gd's was 0.4 to 1.6 times the measured one.", "The gradients are those of the magnetic state, whose order, uneven filling of the orbitals or slight distortion can give a site a gradient or an asymmetry that the structure's symmetry forbids. Where it makes a site's atoms differ, the largest is given. An NQR line leaves out the hyperfine field of that order, which would split it.", "The remaining notes are on the crystal's structure and ground state.", "The gap in r²SCAN+rVV10 is typically 20 to 30% too narrow, by our tests.", "With spin–orbit coupling a gap in r²SCAN+rVV10 is usually too narrow, so it needn't be nearer the real one than the gap without.", "r²SCAN+rVV10 can choose the wrong magnetic order, or give one to a crystal that really has none."], "values": {"sites": {"Cs": {"Vzz_1e21_V_per_m2": -10.8, "asymmetry": 0.0, "Vzz_axis": "along c", "isotope": "133Cs", "quadrupole_coupling_size_MHz": 0.895, "highest_NQR_line_MHz": 0.192}, "Gd": {"Vzz_1e21_V_per_m2": 0.77, "asymmetry": 0.05, "isotope": "155Gd", "quadrupole_coupling_size_MHz": 23.7, "highest_NQR_line_MHz": 11.9}, "Y": {"Vzz_1e21_V_per_m2": 0.45, "asymmetry": 0.0}, "Te1": {"Vzz_1e21_V_per_m2": -1.28, "asymmetry": 0.0}, "Te2": {"Vzz_1e21_V_per_m2": -0.187, "asymmetry": 0.11}}}, "structure": {"cell": {"a": 4.519, "c": 17.697}, "sites": [["Cs", "2d", "1/3", "2/3", 0.2508], ["Gd", "1a", 0, 0, 0], ["Y", "1b", 0, 0, 0.5], ["Te", "2d", "1/3", "2/3", 0.5956], ["Te", "2d", "1/3", "2/3", 0.9029]], "relaxed_in": "r²SCAN+rVV10", "starting_structure": "a calculated one from the Open Quantum Materials Database"}, "ground_state": {"method": "r²SCAN+rVV10", "program": "dft", "energy_above_hull_meV_per_atom": 0, "magnetic_order": "antiferromagnetic"}, "run_times": {"this_property": ["r²SCAN+rVV10 single point with electric field gradients (16 atoms, 96 k-points, spin-polarised): 49 s on 16 vCPUs (Intel Xeon)."]}}